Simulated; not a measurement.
{"formula": "LiInO2", "space_group": "I4_1/amd", "property": "Seebeck coefficient against doping and temperature", "of": {"carriers": "electrons"}, "method": {"name": "Boltzmann equation at a constant relaxation time, on r²SCAN's bands with spin–orbit coupling", "program": "The DFT code and BoltzTraP2 26.3.1", "known_error": "In our only tests with gaps over 1 eV in r²SCAN, on three oxides and TiCoSb, whose gaps reach 2.2 eV, it fell short of all 14 measured coefficients, typically by a third."}, "notes": ["BoltzTraP2 interpolated the bands from 299 k-points that symmetry leaves distinct, and misses further points near the edges by about 2 meV.", "Each mass is that of one parabolic band with as many electrons and the same conductivity or Seebeck coefficient.", "The values without an axis are for grains of all orientations side by side.", "While one sign of carrier conducts, the coefficient depends on how the relaxation time changes with energy, and not on its length. The second set of values has scattering in proportion to the density of states, which in doped crystals missed measurements by more, nearly always falling short, and sometimes had the wrong sign.", "The highest power factor is sought among the dopings of 10¹⁷ to 10²¹ per cm³ that give the coefficient the carriers' own sign, and leave the Fermi level within 0.5 eV of the gap.", "Doping only moves the Fermi level in the static crystal's bands, which is crude at 10²¹ per cm³. Phonon drag and polarons are left out, and whether the crystal can be so doped or so heated isn't calculated.", "The remaining notes are on the crystal's structure and ground state.", "The gap in r²SCAN is typically 20 to 30% too narrow, by our tests."], "caution": "Some of these results are doubtful; see the notes after them.", "structure": {"origin_choice": 2, "cell": {"a": 4.325, "c": 9.319}, "sites": [["Li", "4a", 0, 0.75, 0.125], ["In", "4b", 0, 0.25, 0.375], ["O", "8e", 0, 0.25, 0.141]], "relaxed_in": "r²SCAN", "starting_structure": "a calculated one from the Materials Project"}, "values": {"net_doping_per_cm3": [1e+18, 1e+19, 1e+20, 1e+21], "seebeck_coefficient_microvolt_per_K": {"300 K": [-342, -158, -44, null], "600 K": [-432, -239, -85, null], "900 K": [-486, -290, -120, null]}, "seebeck_coefficient_with_scattering_by_density_of_states_microvolt_per_K": {"300 K": [-293, -120, -25, null], "600 K": [-382, -193, -53, null], "900 K": [-434, -241, -80, null]}, "seebeck_coefficient_by_axis_microvolt_per_K": {"a": {"300 K": [-342, -159, -44, null], "600 K": [-432, -240, -86, null], "900 K": [-487, -292, -121, null]}, "c": {"300 K": [-341, -158, -43, null], "600 K": [-430, -238, -83, null], "900 K": [-483, -288, -117, null]}}, "conductivity_over_relaxation_time_1e18_per_ohm_m_s": {"300 K": [0.09, 0.89, 8.2, null], "600 K": [0.087, 0.87, 8.1, null], "900 K": [0.085, 0.84, 8.0, null]}, "conductivity_over_relaxation_time_by_axis_1e18_per_ohm_m_s": {"a": {"300 K": [0.09, 0.89, 8.3, null], "600 K": [0.087, 0.86, 8.2, null], "900 K": [0.085, 0.84, 8.1, null]}, "c": {"300 K": [0.091, 0.9, 8.1, null], "600 K": [0.088, 0.87, 8.0, null], "900 K": [0.084, 0.84, 7.8, null]}}, "fermi_level_above_the_conduction_band_bottom_eV": {"300 K": [-0.04, 0.04, 0.24, null], "600 K": [-0.13, 0.0, 0.23, null], "900 K": [-0.24, -0.05, 0.21, null]}, "conductivity_mass_in_electron_masses": {"300 K": [0.31, 0.32, 0.34, null], "600 K": [0.32, 0.33, 0.35, null], "900 K": [0.33, 0.34, 0.35, null]}, "seebeck_mass_in_electron_masses": {"300 K": [0.31, 0.31, 0.32, null], "600 K": [0.31, 0.31, 0.32, null], "900 K": [0.31, 0.31, 0.32, null]}, "highest_power_factor_over_relaxation_time_1e10_W_per_m_K2_s": {"300 K": 2.3, "600 K": 6.3, "900 K": 12}, "doping_at_that_power_factor_per_cm3": {"300 K": 1e+19, "600 K": 4e+19, "900 K": 8e+19}, "seebeck_coefficient_at_that_power_factor_microvolt_per_K": {"300 K": -132, "600 K": -132, "900 K": -132}, "gap_of_these_bands_eV": 2.55}, "ground_state": {"method": "r²SCAN", "program": "dft", "energy_above_hull_meV_per_atom": 0, "magnetic_order": "none"}, "notes_on_the_results": {"notes": ["The bands have a gap of 2.55 eV, against a gap of 2.55 eV without spin–orbit coupling.", "Within 0.3 eV of their bottom, the conduction bands have minima at Γ (one valley).", "A null Seebeck coefficient at one doping is where the Fermi level would lie over 0.5 eV beyond the gap, which wasn't calculated."]}, "run_times": {"this_property": ["r²SCAN+SOC single point with band energies, 4 runs (8 atoms, 128 k-points): from 4 s (bands at 16 k-points) to 48 s (bands at 175 k-points) on 4 vCPUs, summing to 85 s.", "BoltzTraP2, band interpolation and Boltzmann transport (8 atoms, 7 bands, 299 irreducible k-points): 27 s on 4 vCPUs (AMD EPYC).", "BoltzTraP2, band interpolation and search for valleys (8 atoms, 7 bands, 299 irreducible k-points): 21 s on 4 vCPUs (Intel Xeon).", "Together these used 8.9 vCPU-minutes."]}}